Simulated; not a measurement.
{"formula": "Ba2AgCuTe2F2", "space_group": "P-4m2", "property": "phonon spectrum", "method": {"name": "harmonic phonons by finite displacements in r²SCAN", "program": "Our DFT code for the forces and phonopy 4.13 for the interpolation, with our own scripts for the force constants and sums", "known_error": "In our tests of r²SCAN, 11 of 136 crystals with a measured structure had an imaginary mode, and in 7 crystals whose lowest mode was at 20i to 73i cm⁻¹, VASP's lay within 9 cm⁻¹ of it."}, "notes": ["The force constants are from frozen waves at 8 distinct wavevectors, on a superlattice that is at least 12 Å across.", "The LO–TO splitting is from Born charges and ε∞ found by perturbation theory in our DFT code with r²SCAN.", "The optical frequencies at Γ are without the shift of the longitudinal modes.", "The zone's boundary is listed only where a wave doubles the cell.", "The dispersion's lines are in the reciprocal axes of the conventional cell, and run from Γ up to the wave that doubles the primitive cell. A point with * is interpolated, which is least sure for the lowest branches, and can make a real mode imaginary. At ζ = 0 the longitudinal modes have their shift for that direction.", "A negative frequency is an imaginary one.", "The values leave out spin–orbit coupling.", "The remaining notes are on the crystal's structure and ground state.", "r²SCAN puts Cu's and Ag's filled d levels too high, so such a compound's gap is typically 0.6 to 1.1 eV too narrow, and can close.", "With spin–orbit coupling a gap in r²SCAN is usually too narrow, so it needn't be nearer the real one than the gap without."], "caution": "Some of these results are doubtful; see the notes after them.", "structure": {"cell": {"a": 4.499, "c": 9.533}, "sites": [["Ag", "1a", 0, 0, 0], ["Ba", "2g", 0, 0.5, 0.3493], ["Cu", "1b", 0.5, 0.5, 0], ["Te", "2g", 0, 0.5, 0.826], ["F", "1c", 0.5, 0.5, 0.5], ["F", "1d", 0, 0, 0.5]], "relaxed_in": "r²SCAN", "starting_structure": "a calculated one from the Open Quantum Materials Database"}, "values": {"has_imaginary_modes": true, "most_imaginary_frequency_cm-1": -20, "most_imaginary_at": "Z", "highest_frequency_cm-1": 319, "optical_frequencies_at_gamma_cm-1": [8, 8, 47, 47, 66, 69, 79, 79, 93, 93, 108, 115, 134, 136, 136, 194, 194, 198, 230, 230, 245], "highest_longitudinal_frequency_at_gamma_cm-1": 319, "frequencies_at_zone_boundary_cm-1": {"Z": [-20, -20, 32, 32, 43, 48, 48, 54, 70, 70, 72, 97, 97, 116, 127, 133, 135, 135, 195, 195, 197, 230, 230, 319], "X": [30, 30, 30, 39, 55, 56, 69, 73, 74, 77, 77, 99, 116, 125, 126, 132, 134, 148, 206, 206, 212, 212, 239, 239], "M": [30, 30, 48, 52, 54, 54, 76, 76, 80, 90, 101, 103, 124, 129, 129, 134, 145, 146, 182, 182, 200, 200, 265, 265], "A": [30, 30, 50, 53, 54, 54, 76, 76, 83, 87, 90, 113, 129, 129, 129, 132, 140, 148, 182, 182, 200, 200, 264, 264], "R": [30, 31, 36, 47, 55, 56, 62, 63, 70, 76, 79, 101, 116, 129, 130, 132, 132, 146, 205, 205, 212, 212, 240, 240]}, "dispersion_cm-1": {"(ζ, 0, 0)": {"ζ = 0": [0, 0, 0, 8, 8, 47, 50, 66, 69, 79, 85, 93, 103, 108, 115, 134, 136, 139, 194, 198, 230, 230, 230, 245], "ζ = 1/12*": [-10, 10, 12, 22, 24, 48, 50, 64, 68, 78, 88, 93, 102, 111, 116, 132, 135, 140, 195, 198, 229, 230, 231, 244], "ζ = 1/8*": [-3, 14, 16, 31, 32, 49, 51, 62, 67, 78, 90, 92, 103, 113, 117, 130, 135, 141, 196, 198, 227, 229, 232, 243], "ζ = 1/4*": [24, 26, 27, 44, 45, 53, 56, 64, 66, 78, 89, 93, 112, 116, 120, 128, 134, 144, 199, 199, 218, 225, 236, 242], "ζ = 3/8*": [29, 30, 32, 42, 49, 58, 61, 65, 77, 79, 83, 95, 117, 120, 124, 133, 133, 147, 201, 205, 211, 219, 238, 240], "ζ = 1/2": [30, 30, 30, 39, 55, 56, 69, 73, 74, 77, 77, 99, 116, 125, 126, 132, 134, 148, 206, 206, 212, 212, 239, 239]}, "(ζ, ζ, 0)": {"ζ = 0": [0, 0, 0, 8, 8, 47, 50, 66, 69, 79, 85, 93, 103, 108, 115, 134, 136, 139, 194, 198, 230, 230, 230, 245], "ζ = 1/24*": [-12, 9, 12, 14, 19, 48, 50, 65, 68, 80, 85, 94, 102, 110, 115, 133, 136, 140, 194, 198, 229, 230, 231, 244], "ζ = 1/8*": [5, 26, 28, 35, 37, 52, 53, 60, 66, 84, 87, 97, 102, 116, 117, 128, 137, 141, 193, 198, 224, 225, 237, 244], "ζ = 1/4": [23, 31, 43, 44, 48, 52, 60, 69, 77, 91, 93, 98, 112, 120, 122, 127, 142, 142, 189, 199, 209, 215, 249, 252], "ζ = 3/8*": [25, 28, 49, 50, 52, 56, 67, 76, 79, 91, 101, 103, 124, 127, 127, 129, 142, 145, 184, 191, 199, 206, 260, 261], "ζ = 1/2": [30, 30, 48, 52, 54, 54, 76, 76, 80, 90, 101, 103, 124, 129, 129, 134, 145, 146, 182, 182, 200, 200, 265, 265]}, "(0, 0, ζ)": {"ζ = 0": [0, 0, 0, 8, 8, 47, 47, 69, 79, 79, 79, 93, 93, 108, 129, 134, 136, 136, 194, 194, 198, 230, 230, 319], "ζ = 1/8*": [-13, -13, 12, 18, 18, 47, 47, 69, 77, 77, 77, 94, 94, 109, 129, 134, 135, 135, 194, 194, 198, 230, 230, 319], "ζ = 1/4*": [-18, -18, 25, 25, 25, 48, 48, 66, 74, 75, 75, 95, 95, 112, 128, 133, 135, 135, 195, 195, 198, 230, 230, 319], "ζ = 3/8*": [-20, -20, 31, 31, 36, 48, 48, 60, 72, 72, 72, 96, 96, 115, 128, 133, 135, 135, 195, 195, 197, 230, 230, 319], "ζ = 1/2": [-20, -20, 32, 32, 43, 48, 48, 54, 70, 70, 72, 97, 97, 116, 127, 133, 135, 135, 195, 195, 197, 230, 230, 319]}}, "density_of_states": {"bin_width_cm-1": 20, "percent_of_modes": [1, 11, 14, 13, 9, 7, 15, 5, 0, 7, 8, 4, 6, 1, 0, 0], "percent_imaginary": 0.3}, "mean_frequency_cm-1": null, "zero_point_energy_meV_per_atom": null, "vibrational_entropy_J_per_K_mol_atoms": null, "isochoric_heat_capacity_J_per_K_mol_atoms": null}, "ground_state": {"method": "r²SCAN", "program": "our DFT code", "energy_above_hull_meV_per_atom": 22, "magnetic_order": "none"}, "notes_on_the_results": {"notes": ["There are imaginary modes at 1 of the 8 wavevectors that were calculated. The lowest calculated mode is 20i cm⁻¹ at Z. It has 33% of its kinetic energy on Te, 31% on Ag, 20% on Ba and 14% on Cu, and moves the atoms mostly perpendicular to c. Ag moves furthest. So the crystal would probably distort at 0 K, unless zero-point motion prevents it. Heat can make such a structure stable, which harmonic phonons can't show.", "The sums over the modes don't count as values, since they need every mode to be real. With every imaginary mode, which is 0.3% of all, taken as a real one of the same size, the sums over the zone give a mean frequency of 117 cm⁻¹, a zero-point energy of 21.7 meV per atom, and at 298 K an entropy of 45.0 and a heat capacity of 24.1 J/(K·mol of atoms). The lowest gap in the spectrum runs from 148 to 182 cm⁻¹."]}, "run_times": {"this_property": ["Our DFT code, r²SCAN single point, 13 runs (8 atoms, 128 k-points): 13 to 30 s each on 4 vCPUs (AMD EPYC), summing to 5.2 min.", "Our DFT code, r²SCAN single point, 40 runs: from 15 s (16 atoms, 64 k-points) to 45 s (32 atoms, 32 k-points) on 16 vCPUs (AMD EPYC), summing to 15 min.", "Our DFT code, r²SCAN DFPT permittivity and Born charges with their ground state (8 atoms, 72 k-points, further k-points of its own for the field's response): 55 s on 4 vCPUs (AMD EPYC).", "phonopy, phonon spectrum and thermal properties from given force constants (8 atoms): 2 s on 4 vCPUs (AMD EPYC).", "phonopy, phonon density of states from given force constants (8 atoms): 2 s on 4 vCPUs (AMD EPYC).", "phonopy, phonon dispersion from given force constants (8 atoms): 2 s on 4 vCPUs (AMD EPYC).", "Together these used 4.4 vCPU-hours."]}}